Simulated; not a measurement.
{"formula": "MnGa2Se2S2", "space_group": "P1", "property": "lattice thermal conductivity", "of": {"temperature_K": 300}, "method": {"name": "the phonons' Boltzmann equation with three-phonon, four-phonon and isotope scattering but none by spins, and wave-like tunnelling between branches, on forces from r²SCAN", "program": "The DFT code, phono3py 4.13 and FourPhonon 1.3, with our own scripts for the force constants", "known_error": "In our test of r²SCAN near 300 K on 44 crystals that are bonded in three dimensions, it lay typically 13% above single crystals' measured values and 50% above polycrystals', and one in ten was off by a factor of 2. None of those was a metal or a magnet, or held hydrogen."}, "notes": ["Se and S are ordered here on sites with like surroundings, over which a real sample may mix them at random. The conductivity is the ordered model's. Scattering by disorder is left out, so the disordered alloy's may be several times lower, above all where it mixes unlike masses.", "The conductivity is a mean over directions, for the perfect lattice as it is at 0 K, whether or not that survives to this temperature.", "The force constants were fitted to the forces in 142 randomly displaced supercells, with Born charges found by perturbation theory with PBEsol+U, on the crystal as relaxed in that, with a U of 3.9 eV on Mn.", "The forces are those of the antiferromagnetic state that was calculated, at 0 K. Heat that the spins carry is left out, and so is their scattering of phonons. That scattering would lower the lattice's part, above all where the spins are disordered. In our test at 300 K, MnF₂, MnO and MnTe, and NiO and Fe₂O₃ with a U, came out at 0.7 to 1.4 times their measured conductivities, but Cr₂O₃ at 3.4 times.", "The strongest bonds set the cubic forces' share, which says little of a loosely held atom.", "The carriers' medians are weighted by the heat that each mode carries, and that of the free path needn't be the product of the other two. These medians follow whichever modes still carry the heat, so more scattering can raise them.", "Branches are counted from the lowest at each wavevector.", "The phonons' mesh has 1,573 wavevectors, and a listed mode's share of the heat is that of all its equivalent wavevectors together. The modes nearest Γ also stand for the longer waves that the mesh misses, so their shares, and those of the lowest frequencies, depend on the mesh.", "Tunnelling between branches is in the conductivity, and is left out of the shares of the heat and of the medians.", "The grains' walls are taken to scatter every phonon. The values by axis within one grain include tunnelling.", "An element's sites are numbered in the order in which the structure lists them.", "The heat capacity and the diffusivity too are the vibrations' alone.", "Wavevectors q are in the reciprocal axes of the conventional cell.", "The remaining notes are on the crystal's structure and ground state.", "r²SCAN can choose the wrong magnetic order, or give one to a crystal that really has none."], "caution": "The crystal's structure or ground state is in some doubt; see the notes after the results.", "structure": {"cell": {"a": 5.564, "b": 5.599, "c": 6.543, "alpha": 114.47, "beta": 114.74, "gamma": 90.1}, "sites": [["Mn", "1a", 0, 0, 0], ["Ga", "1a", 0.259, 0.7622, 0.4985], ["Ga", "1a", 0.4981, 0.5199, 0.9971], ["Se", "1a", 0.1149, 0.1455, 0.726], ["Se", "1a", 0.8683, 0.4003, 0.2699], ["S", "1a", 0.387, 0.8766, 0.2546], ["S", "1a", 0.6096, 0.6309, 0.7425]], "relaxed_in": "r²SCAN", "starting_structure": "a calculated one from the Open Quantum Materials Database"}, "values": {"conductivity_W_per_m_K": 8.4, "conductivity_by_axis_W_per_m_K": {"a": 7.1, "b": 7.3, "c": 9.9}, "principal_conductivities_W_per_m_K": [7.0, 7.3, 11], "isotopically_pure_conductivity_W_per_m_K": 8.6, "conductivity_in_100_nm_grains_W_per_m_K": 4.0, "conductivity_by_axis_within_one_100_nm_grain_W_per_m_K": {"a": 3.2, "b": 3.4, "c": 4.6}, "frequency_below_which_heat_is_carried_in_100_nm_grains_cm-1": {"50%": 50, "90%": 90}, "percent_of_heat_by_the_lowest_three_branches_in_100_nm_grains": 85, "lattice_thermal_diffusivity_mm2_per_s": 5.2, "isochoric_heat_capacity_MJ_per_m3_K": 1.62, "heat_carriers": {"median_free_path_nm": 120, "median_speed_km_per_s": 2.4, "median_lifetime_ps": 46, "percent_of_heat_capacity_that_carries_half_the_heat": 0.99}, "frequency_below_which_heat_is_carried_cm-1": {"50%": 40, "90%": 71}, "percent_of_heat_by_frequency_cm-1": {"0 to 10": 1, "10 to 20": 13, "20 to 30": 20, "30 to 40": 15, "40 to 50": 19, "50 to 60": 14, "60 to 70": 7, "70 to 80": 4, "80 to 90": 2, "over 90": 5}, "percent_of_heat_by_branch": {"1": 35, "2": 30, "3": 27, "4": 2, "5": 1, "6": 1, "7 to 21": 3}, "modes_that_carry_the_most_heat": [{"branch": 3, "at": "q = (0, 1/11, 0)", "equivalent_wavevectors": 2, "frequency_cm-1": 24, "speed_km_per_s": 3.9, "lifetime_ps": 150, "percent_of_heat": 1.7}, {"branch": 3, "at": "q = (0, 0, 1/11)", "equivalent_wavevectors": 2, "frequency_cm-1": 22, "speed_km_per_s": 4.0, "lifetime_ps": 150, "percent_of_heat": 1.6}, {"branch": 3, "at": "q = (1/13, 0, 0)", "equivalent_wavevectors": 2, "frequency_cm-1": 21, "speed_km_per_s": 4.2, "lifetime_ps": 140, "percent_of_heat": 1.6}, {"branch": 1, "at": "q = (1/13, 0, 0)", "equivalent_wavevectors": 2, "frequency_cm-1": 10, "speed_km_per_s": 2.7, "lifetime_ps": 300, "percent_of_heat": 1.4}, {"branch": 3, "at": "q = (1/13, 0, −1/11)", "equivalent_wavevectors": 2, "frequency_cm-1": 24, "speed_km_per_s": 4.2, "lifetime_ps": 120, "percent_of_heat": 1.4}, {"branch": 1, "at": "q = (0, 1/11, −1/11)", "equivalent_wavevectors": 2, "frequency_cm-1": 12, "speed_km_per_s": 2.5, "lifetime_ps": 310, "percent_of_heat": 1.4}, {"branch": 1, "at": "q = (0, 1/11, 0)", "equivalent_wavevectors": 2, "frequency_cm-1": 13, "speed_km_per_s": 2.9, "lifetime_ps": 180, "percent_of_heat": 1.1}, {"branch": 1, "at": "q = (1/13, 0, −1/11)", "equivalent_wavevectors": 2, "frequency_cm-1": 10, "speed_km_per_s": 2.1, "lifetime_ps": 350, "percent_of_heat": 1.1}], "heat_capacity_weighted_anharmonic_linewidth_percent_of_frequency": 1.1, "cubic_forces_at_classical_thermal_displacements_percent_of_harmonic": 19, "four_phonon_percent_of_heat_carrying_phonons_scattering": 8, "tunnelling_percent_of_conductivity": 1}, "ground_state": {"method": "r²SCAN", "program": "dft", "energy_above_hull_meV_per_atom": 5, "magnetic_order": "antiferromagnetic"}, "notes_on_the_results": {"notes": ["The direction of the lowest principal value lies 32° from a.", "The conductivity would be 9% higher without four-phonon scattering, and unchanged in the relaxation-time approximation.", "Our own correction for the longest sound waves, which phono3py's mesh samples poorly, gives 11% of the conductivity.", "By the fitted force constants, the lowest optical mode at Γ is 86 cm⁻¹, with 51% of its kinetic energy on Se (36% on Se2 and 15% on Se1), 22% on Mn, 17% on Ga (11% on Ga1) and 11% on S; and the lowest mode of the waves that double the cell, at q = (0, 1/2, 1/2), is 44 cm⁻¹, with 44% of its kinetic energy on Se (23% on Se1 and 21% on Se2), 34% on Ga (21% on Ga1 and 14% on Ga2) and 13% on Mn. A mode can be low because its atoms are heavy, so these shares needn't show which atom is held most loosely.", "A separate calculation of its harmonic spectrum, by frozen waves, found no imaginary mode at its own wavevectors.", "The remaining notes are on the crystal's structure and ground state.", "Without a U, the gap in r²SCAN of a compound with moments on an open d shell can be several times too narrow."]}, "run_times": {"this_property": ["Drawing of randomly displaced supercells: 2 s on 4 vCPUs (AMD EPYC).", "r²SCAN single point, 146 runs (spin-polarised): from 15 s (42 atoms, 6 k-points) to 90 s (70 atoms, 12 k-points) on 16 vCPUs, summing to 90 min.", "PBEsol+U single point (14 atoms, 32 k-points, spin-polarised): 25 s on 4 vCPUs (AMD EPYC).", "PBEsol+U single point (14 atoms, 140 k-points, spin-polarised): 14 s on 16 vCPUs (AMD EPYC).", "PBEsol+U relaxation (14 atoms, 32 k-points, spin-polarised, 6 steps): 17 s on 16 vCPUs (AMD EPYC).", "PBEsol+U single point with band energies, 2 runs (14 atoms, 140 k-points, spin-polarised): 27 s (bands at 29 k-points) and 52 s (bands at 130 k-points) on 16 vCPUs (AMD EPYC).", "PBEsol+U DFPT permittivity and Born charges with their ground state (14 atoms, 60 k-points, further k-points of its own for the field's response, spin-polarised): 2.5 min on 16 vCPUs (AMD EPYC).", "phono3py and FourPhonon, phonon Boltzmann transport with three-phonon scattering and randomly sampled four-phonon processes, after a fit of force constants to given forces (7 atoms, 1,573 three-phonon q-points): 7.4 min on 16 vCPUs (Intel Xeon).", "Together these used 27 vCPU-hours."]}}